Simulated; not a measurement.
{"formula": "Pr2Mn2O3Se2", "space_group": "I4/mmm", "property": "relaxed structure and formation energy", "method": {"name": "r²SCAN", "program": "our DFT code", "known_error": "On compounds of trivalent lanthanides with 4f in the core in our tests, it missed measured volumes by 1.5% and five formation enthalpies by 0.1 eV per atom on average. Its competing phases and elements may have used one too. Put on one zero, their energies agreed within 0.13 meV per atom in nine of ten, but about one magnetic run in fifty ended in another state."}, "notes": ["A learned potential took the relaxation's first steps, and DFT finished it. No distortion of lower symmetry was looked for, except any that an order of spins or orbitals brings, so the crystal may be unstable against one.", "The hull is built from a list of measured and predicted phases of these elements, in the same method. Most of those were relaxed by a learned potential and then loosely by DFT, which in a few left the potential's cell as it was.", "A label such as O1 counts that element's sites, in the structure's order.", "Our list of phases has no other structure of this formula, so none was compared.", "Pr is calculated as trivalent, with its 4f electrons held in the core, so their moment and levels are left out. Its PAW file is pslibrary's, regenerated with an added f projector that was set by agreement with VASP.", "Holding 4f in the core leaves false steps in formation energy from one lanthanide to the next. In our tests against measurement, and relative to La₂O₃, the sesquioxides in plain r²SCAN are bound too weakly by 0.4 eV for each Pr, 0.25 for Nd and 0.1 for Sm, and too strongly by up to 0.1 for Tb to Er and 0.2 for Tm. Gd's and Lu's, with 4f in the valence, are 0.15 and 0.2 too weak on that scale. The steps are smaller in alloys. The energy above the hull mostly cancels these steps. A frozen 4f shell overstates the lanthanides' contraction. In our r²SCAN tests against measured cells, insulators' volumes were typically 2% too large with Pr or Nd and 1 to 2% too small with Dy to Tm, against 0.5% too large with Y, La or Lu. Pr's filled 4f level can really lie above the anions' bands, and narrow the gap greatly. Pr₂O₃'s measured optical gap is 3.9 eV (quoted by Boust et al., arXiv:2110.00400), while in our test HSE06 gave 5.3 with Pr's 4f shell frozen.", "r²SCAN can choose the wrong magnetic order, or give one to a crystal that really has none."], "caution": "Some of these results are doubtful; see the notes after them.", "values": {"formation_energy_eV_per_atom": -2.445, "energy_above_hull_meV_per_atom": 0, "band_gap_eV": 1.3, "gap_is_direct": false, "least_direct_gap_eV": 1.7, "density_g_per_cm3": 6.21, "volume_Å3_per_atom": 17.74, "magnetic_order_without_4f_moments": "antiferromagnetic", "kind_of_order_is_decided_in_this_method": true, "net_moment_without_4f_moments_μB_per_formula_unit": 0.0, "dimensions_of_bonding": 3, "is_polar": false, "nearest_neighbours_Å": {"Mn–O": 2.04, "Pr–O": 2.37, "Mn–Se": 2.8}, "neighbours": {"Pr": "4 O at 2.37 Å and 4 Se at 3.34 Å [1 more Se at 4.07 Å]", "Mn": "2 O at 2.04 Å (180° apart), 4 Se at 2.80 Å and 4 Mn at 2.89 Å [MnO₂Se₄ octahedron, angles 86 to 94°]", "O1": "4 Mn at 2.04 Å", "O2": "4 Pr at 2.37 Å", "Se": "4 Mn at 2.80 Å and 4 Pr at 3.34 Å"}, "shortest_distances_of_other_pairs_Å": {"Pr–Pr": 3.75}, "lowest_mixture_of_other_formulas": [{"formula": "Pr2MnO2Se2", "space_group": "P-4m2", "share_of_atoms": 0.778, "formation_energy_eV_per_atom": -2.598, "structure_is_by_analogy": true}, {"formula": "MnO", "space_group": "I-4m2", "share_of_atoms": 0.222, "formation_energy_eV_per_atom": -1.911, "structure_is_from": "our own calculations"}], "energy_above_that_mixture_meV_per_atom": 0}, "structure": {"cell": {"a": 4.085, "c": 19.135}, "sites": [["Pr", "4e", 0, 0, 0.1874], ["Mn", "4c", 0, 0.5, 0], ["O", "2a", 0, 0, 0], ["O", "4d", 0, 0.5, 0.25], ["Se", "4e", 0, 0, 0.4001]], "relaxed_in": "r²SCAN", "before_relaxation": {"source": "a calculated one from the Materials Project", "space_group": "I4/mmm", "cell": {"a": 4.171, "c": 19.078}, "sites": [["Pr", "4e", 0, 0, 0.1891], ["Mn", "4c", 0, 0.5, 0], ["O", "2a", 0, 0, 0], ["O", "4d", 0, 0.5, 0.25], ["Se", "4e", 0, 0, 0.3985]]}}, "measured": ["The measured ordered moment of its Mn atoms is 4.22 μB, in a slightly orthorhombic low-temperature phase, at 12 K, by neutron diffraction, on a powder (Free, thesis, 2011). The order that was measured isn't listed here, so this moment says nothing for or against the calculated order.", "An ordered moment that is measured by neutrons includes the orbital part, and in an antiferromagnet is lowered by zero-point fluctuations of the spins, while a calculated one is the spin within a sphere."], "repeats": [{"of": "relaxation and ground state", "report": ["VASP relaxed Pr₂Mn₂O₃Se₂ again in r²SCAN, from our DFT code's structure but with its own starting spins, with VASP's own PAW files and energies of the elements. Our DFT code's values are in brackets.", "It has space group I4/mmm, with a = 4.085 Å (4.085 Å), c = 19.109 Å (19.135 Å), and no atom shifted by more than 0.004 Å within the cell.", "Formation energy: −2.464 eV per atom (−2.445).", "Volume: 17.72 Å³ per atom (17.74).", "Gap: 1.30 eV (1.30).", "Net moment: 0.00 μB per formula unit (0.00).", "Largest site moment: 3.90 μB (3.90).", "Magnetism: antiferromagnetic, with no net moment. Spins are opposed in all of the Mn–Mn pairs at 2.89 Å and in none at 4.09 Å. The spins form alternating (101) layers, 2.0 Å apart. The pairs that O bridges at over 140° are Mn–O–Mn at 4.09 Å (180°), all parallel. The moments within atomic spheres, whose radii are about 0.4 of each atom's shortest bond and so grow with it, are Mn ±3.90 μB. Pr's 4f moment is left out, since its 4f electrons are held in the core.", "This is the lowest state found from nine collinear starts. On the structure relaxed from parallel spins, rougher runs with fewer k-points give the states these energies in meV per Mn, by the share of Mn–Mn pairs that are opposed: this order (all at 2.92 Å, none at 4.13 Å and all at 9.47 Å), −175; all at 2.92 Å, none at 4.13 Å and none at 9.47 Å, −174; half at 2.92 Å, all at 4.13 Å and all at 9.47 Å, −131; half at 2.92 Å, all at 4.13 Å and none at 9.47 Å, −131; parallel, 0. With each relaxed and with the full k-points, this state lies 185 meV per Mn below parallel spins. The list leaves out further states, from −114 up.", "VASP holds the 4f electrons of Pr in the core too. The f projector that our DFT code uses there was set by agreement with VASP, so this repeat isn't wholly independent."], "run_times": {"this_calculation": ["The learned potential PET-OMat, finite-difference Hessian to precondition DFT's relaxation, 2 runs (9 atoms): 7 to 8 s each on 4 vCPUs (Intel Xeon)."]}}], "notes_on_the_results": {"notes": ["The formation energy is relative to double hcp Pr, antiferromagnetic δ-Mn (lower in r²SCAN than its usual form), O₂ molecules and trigonal Se.", "The MnO in the mixture lies 37 meV per atom below its usual form, which is in space group Fm-3m (COD 9006658).", "The relaxed crystal is itself among the listed phases, one from the Materials Project, and the Materials Project or the COD lists a sample in its space group.", "The band gap is indirect, from a point near k = (0.48, 0.14, 0) to the zone-boundary point k = (0, 0, 1). The least direct gap lies at the zone-boundary point k = (0.5, 0, 0.5). Here k is in the reciprocal axes of the conventional cell.", "Without a U, the gap in r²SCAN of a compound with moments on an open d shell can be several times too narrow."]}, "run_times": {"relaxation_and_ground_state": ["Our DFT code, r²SCAN single point, 12 runs (spin-polarised): from 6 s (9 atoms, 128 k-points, light settings) to 20 s (9 atoms, 243 k-points) on 4 vCPUs (AMD EPYC), summing to 2.6 min.", "Our DFT code, r²SCAN single point, 3 runs (spin-polarised, light settings): from 24 s to 27 s (both of those: 36 atoms, 50 k-points) on 16 vCPUs (AMD EPYC), summing to 77 s.", "Our DFT code, r²SCAN relaxation (9 atoms, 147 k-points, spin-polarised, 5 steps): 10 s on 16 vCPUs (AMD EPYC).", "Our DFT code, r²SCAN relaxation (9 atoms, 64 k-points, spin-polarised, 5 steps): 21 s on 4 vCPUs (AMD EPYC).", "Our DFT code, r²SCAN single point with band energies, 3 runs (9 atoms, 243 k-points, spin-polarised): from 11 s (bands at 94 k-points) to 11 s (bands at 30 k-points) on 16 vCPUs (AMD EPYC), summing to 33 s.", "Together these used 44 vCPU-minutes."]}}